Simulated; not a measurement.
{"formula": "SrGe2O5", "space_group": "C2/c", "property": "large polarons", "method": {"name": "r²SCAN, by Fröhlich's model and Feynman's solution of it, from the band masses, the Born charges and the vibrations at Γ", "program": "dft", "known_error": "In our tests on six simple semiconductors and halides, the electrons' coupling lay within 20% of the value that follows from measurements in five (listed by Devreese, arXiv:cond-mat/0004497) and was half of it in CuCl (whose measured phonon we took from memory), and holes, edges of d or f bands and compounds of Pb, Bi or Po weren't tested."}, "notes": ["Masses are in electron masses, at the polar phonons' energy from each band edge, and α is the Fröhlich coupling. The model leaves out short-range forces, which can trap a carrier whatever its α.", "Here k is in the reciprocal vectors of the cell that is given.", "The remaining notes are on the crystal's structure and ground state.", "The gap in r²SCAN is typically 20 to 30% too narrow, by our tests."], "caution": "Some of these results are doubtful; see the notes after them.", "structure": {"cell": {"a": 6.701, "b": 8.995, "c": 6.923, "beta": 112.67}, "sites": [["Sr", "4e", 0, 0.3352, 0.25], ["Ge", "4a", 0, 0, 0], ["Ge", "4e", 0, 0.6918, 0.25], ["O", "4e", 0, 0.063, 0.25], ["O", "8f", 0.1008, 0.1963, 0.6], ["O", "8f", 0.1957, 0.4279, 0.9248]], "relaxed_in": "r²SCAN", "starting_structure": "a guess, made by putting other elements into another crystal's structure, and relaxing or resizing it with learned potentials"}, "values": {"electron_frohlich_coupling": 1.74, "electron_polaron_binding_meV": 116, "electron_polaron_mass_m_e": 0.49, "hole_frohlich_coupling": 5.29, "hole_polaron_binding_meV": 376, "hole_polaron_mass_m_e": null, "mean_longitudinal_polar_phonon_meV": 65}, "ground_state": {"method": "r²SCAN", "program": "dft", "energy_above_hull_meV_per_atom": 11, "magnetic_order": "none"}, "notes_on_the_results": {"notes": ["ε∞ is 3.58 and ε₀ is 12.2, and 1/ε∞ − 1/ε₀, as a mean over directions, is 0.197. The longitudinal polar modes that screen most lie between 34 and 103 meV.", "Electrons, at Γ: the conductivity mass is 0.35, and α uses ⟨√m⟩² = 0.35. Summed over the polar modes, α is 1.74, and with a mean phonon of 65 meV the length √(ħ/2mω) is 12.9 Å. The polaron is bound by 116 meV, and its mass is 0.49.", "Holes, at a point near k = (0.33, 0.01, −0.16): the conductivity mass is 3.0, and α uses ⟨√m⟩² = 3.3. Summed over the polar modes, α is 5.29, and with a mean phonon of 66 meV the length √(ħ/2mω) is 4.2 Å. The polaron is bound by 376 meV, and its mass is 20. With the band's anisotropy, the coupling is taken to add to the polaron's mass as α = 5.92 would in a round band. By direction and band, the masses run from about 1.8 to 6.7 or more, so one mass stands for them only roughly. The polaron's mass counts as no value, since at so strong a coupling it rises steeply with any error in α, and the carrier may trap itself."]}, "run_times": {"this_property": ["r²SCAN DFPT Γ-point phonons, permittivity and Born charges with their ground state (16 atoms, 48 k-points, further k-points of its own for the field's response): 33 s on 16 vCPUs (AMD EPYC).", "r²SCAN single point with band energies, 2 runs (16 atoms, 48 k-points): 12 s (bands at 105 k-points) and 17 s (bands at 393 k-points) on 16 vCPUs (AMD EPYC).", "r²SCAN single point with band energies (16 atoms, 48 k-points, bands at 1 k-point): 9 s on 4 vCPUs (AMD EPYC).", "Together these used 17 vCPU-minutes."]}}